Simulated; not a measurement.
{"formula": "Tl2Y2ZrSe6", "space_group": "C2/m", "property": "electric field gradients and quadrupole couplings", "method": {"name": "r²SCAN+rVV10", "program": "dft", "known_error": "In our tests on 74 crystals, 83 quadrupole couplings of various elements lay typically 10% from the measured ones, and within 25% four times in five, though small ones can be far off."}, "notes": ["The gradients are for atoms at rest. Vzz is the tensor's principal value of largest size. A coupling is the size of eQVzz/h, for the isotope's tabulated quadrupole moment Q (Stone, IAEA, INDC(NDS)-0833, 2021). A site's number counts its element's sites in the structure's order.", "Spin–orbit coupling is left out, which can move the gradients at and beside Tl. In our tests it moved some heavy elements' by next to nothing, and Bi's in Bi₂Se₃ by over half.", "We haven't compared a gradient at Tl with measurement, so the known error doesn't cover it.", "The remaining notes are on the crystal's structure and ground state.", "Without spin–orbit coupling, a narrow gap in r²SCAN+rVV10 of a compound of Sb, Te, Hg or Tl can be too wide as well as too narrow."], "caution": "Some of these results are doubtful; see the notes after them.", "structure": {"cell": {"a": 6.987, "b": 12.072, "c": 8.06, "beta": 107.29}, "sites": [["Tl", "4g", 0, 0.1699, 0], ["Y", "4h", 0, 0.3326, 0.5], ["Zr", "2c", 0, 0, 0.5], ["Se", "4i", 0.2482, 0, 0.2957], ["Se", "8j", 0.2299, 0.1581, 0.7036]], "relaxed_in": "r²SCAN+rVV10", "starting_structure": "a calculated one from the Alexandria database"}, "values": {"sites": {"Tl": {"Vzz_1e21_V_per_m2": -6.91, "asymmetry": 0.03}, "Y": {"Vzz_1e21_V_per_m2": 0.58, "asymmetry": 0.38}, "Zr": {"Vzz_1e21_V_per_m2": -1.08, "asymmetry": 0.51, "Vzz_axis": "at 67° to its shortest bond (to Se)", "isotope": "91Zr", "quadrupole_coupling_size_MHz": 4.59, "highest_NQR_line_MHz": 1.32}, "Se1": {"Vzz_1e21_V_per_m2": 2.54, "asymmetry": 0.49}, "Se2": {"Vzz_1e21_V_per_m2": -4.35, "asymmetry": 0.84}}}, "ground_state": {"method": "r²SCAN+rVV10", "program": "dft", "energy_above_hull_meV_per_atom": 18, "magnetic_order": "none"}, "notes_on_the_results": {"notes": ["Where the asymmetry is near 1, Vzz's sign and axis say little."]}, "run_times": {"this_property": ["r²SCAN+rVV10 single point with electric field gradients (11 atoms, 108 k-points): 12 s on 16 vCPUs (Intel Xeon)."]}}